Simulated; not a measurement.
{"series": "The ions of YH₃₋ₙ(NHMe)ₙ, in the gas", "what_changes": "the number of H ligands that NHMe replaces, n", "about": "These values are gathered from the members' own records, and the series may have further members that aren't given here. A pair of members is compared in the methods that have both. The methods disagree on it if two put it in opposite orders, each by more than any stated margin, and it's otherwise too close to tell if one is within that margin. Signs are counted likewise. A percentage is null where the mean size is within the margin. Agreement between methods doesn't show that they're right.", "quantities": [{"quantity": "the vertical ionisation energy, in eV", "methods_and_checks": ["Single points in PySCF, in a triple-zeta basis with diffuse functions (quadruple zeta for CCSD(T)), on ωB97X-D3(BJ) structures, with a shared spin–orbit shift and, unless the value is vertical, zero-point energy. A member may never have been made. The check that follows covers only the members that are marked as within it. On 24 measured vertical ionisation energies of transition metals' compounds (d⁰ and d¹⁰ halides and oxides, metallocenes and two carbonyls), ωB97M-V is off by a mean of 0.22 eV (2.3%), which passes the limit of 5% that was set beforehand, as do its trends."], "members": [{"member": "YH3", "ωB97M-V": 9.6, "PBE0-D3(BJ)": 9.22, "r²SCAN-D4": 9.03, "B2GP-PLYP-D3(BJ)": 9.44, "CCSD(T)": 9.58}, {"member": "YH(NHMe)2", "ωB97M-V": 8.33, "PBE0-D3(BJ)": 7.84, "r²SCAN-D4": 7.59, "B2GP-PLYP-D3(BJ)": 8.31, "CCSD(T)": 8.37}, {"member": "Y(NHMe)3", "ωB97M-V": 7.9, "PBE0-D3(BJ)": 7.27, "r²SCAN-D4": 6.91, "B2GP-PLYP-D3(BJ)": 7.89, "CCSD(T)": 7.92}], "agreement": {"margin": 0.05, "all methods": {"on_each_member's_sign": {"agree": 3, "disagree": 0}, "on_each_pair's_order": {"agree": 3, "disagree": 0}}, "PBE0-D3(BJ) against ωB97M-V": {"on_each_member's_sign": {"agree": 3, "disagree": 0}, "on_each_pair's_order": {"agree": 3, "disagree": 0}, "mean_difference": -0.5, "mean_absolute_difference_as_percent_of_the_mean_size": 5.8, "mean_absolute_difference_in_changes_between_members_as_percent_of_their_mean_size": 14.7}, "r²SCAN-D4 against ωB97M-V": {"on_each_member's_sign": {"agree": 3, "disagree": 0}, "on_each_pair's_order": {"agree": 3, "disagree": 0}, "mean_difference": -0.767, "mean_absolute_difference_as_percent_of_the_mean_size": 8.9, "mean_absolute_difference_in_changes_between_members_as_percent_of_their_mean_size": 24.7}, "B2GP-PLYP-D3(BJ) against ωB97M-V": {"on_each_member's_sign": {"agree": 3, "disagree": 0}, "on_each_pair's_order": {"agree": 3, "disagree": 0}, "mean_difference": -0.0633, "mean_absolute_difference_as_percent_of_the_mean_size": 0.7, "mean_absolute_difference_in_changes_between_members_as_percent_of_their_mean_size": 8.8}, "CCSD(T) against ωB97M-V": {"on_each_member's_sign": {"agree": 3, "disagree": 0}, "on_each_pair's_order": {"agree": 3, "disagree": 0}, "mean_difference": 0.0133, "mean_absolute_difference_as_percent_of_the_mean_size": 0.3, "mean_absolute_difference_in_changes_between_members_as_percent_of_their_mean_size": 3.5}}}, {"quantity": "the adiabatic ionisation energy, in eV", "methods_and_checks": ["Single points in PySCF, in a triple-zeta basis with diffuse functions (quadruple zeta for CCSD(T)), on ωB97X-D3(BJ) structures, with a shared spin–orbit shift and, unless the value is vertical, zero-point energy. A member may never have been made. Each ion has the lowest form that any start reached. Other isomers weren't searched for, and may lie lower. The check that follows covers only the members that are marked as within it. On 23 measured adiabatic ionisation energies of transition metals' compounds (small oxides, carbonyls, Cp compounds and three monofluorides), ωB97M-V is off by a mean of 0.22 eV (2.9%), which passes the limit of 5% that was set beforehand, as do its trends."], "members": [{"member": "YH3", "note": "YH3⁺ has 1 new H–H contact at a bonding distance (0.78 Å). So this value isn't comparable with an intact ion's.", "ωB97M-V": 7.47, "PBE0-D3(BJ)": 7.31, "r²SCAN-D4": 7.27, "B2GP-PLYP-D3(BJ)": 7.4, "CCSD(T)": 7.56}, {"member": "YH(NHMe)2", "ωB97M-V": 7.66, "PBE0-D3(BJ)": 7.47, "r²SCAN-D4": 7.32, "B2GP-PLYP-D3(BJ)": 7.65, "CCSD(T)": 7.73}, {"member": "Y(NHMe)3", "ωB97M-V": 7.31, "PBE0-D3(BJ)": 7.15, "r²SCAN-D4": 6.98, "B2GP-PLYP-D3(BJ)": 7.3, "CCSD(T)": 7.4}], "agreement": {"margin": 0.05, "all methods": {"on_each_member's_sign": {"agree": 3, "disagree": 0}, "on_each_pair's_order": {"agree": 2, "disagree": 0, "too_close_to_tell": 1}}, "PBE0-D3(BJ) against ωB97M-V": {"on_each_member's_sign": {"agree": 3, "disagree": 0}, "on_each_pair's_order": {"agree": 3, "disagree": 0}, "mean_difference": -0.17, "mean_absolute_difference_as_percent_of_the_mean_size": 2.3, "mean_absolute_difference_in_changes_between_members_as_percent_of_their_mean_size": 8.6}, "r²SCAN-D4 against ωB97M-V": {"on_each_member's_sign": {"agree": 3, "disagree": 0}, "on_each_pair's_order": {"agree": 2, "disagree": 0, "too_close_to_tell": 1}, "mean_difference": -0.29, "mean_absolute_difference_as_percent_of_the_mean_size": 3.9, "mean_absolute_difference_in_changes_between_members_as_percent_of_their_mean_size": 40.0}, "B2GP-PLYP-D3(BJ) against ωB97M-V": {"on_each_member's_sign": {"agree": 3, "disagree": 0}, "on_each_pair's_order": {"agree": 3, "disagree": 0}, "mean_difference": -0.03, "mean_absolute_difference_as_percent_of_the_mean_size": 0.4, "mean_absolute_difference_in_changes_between_members_as_percent_of_their_mean_size": 17.1}, "CCSD(T) against ωB97M-V": {"on_each_member's_sign": {"agree": 3, "disagree": 0}, "on_each_pair's_order": {"agree": 3, "disagree": 0}, "mean_difference": 0.0833, "mean_absolute_difference_as_percent_of_the_mean_size": 1.1, "mean_absolute_difference_in_changes_between_members_as_percent_of_their_mean_size": 5.7}}}, {"quantity": "the adiabatic electron affinity, in eV", "methods_and_checks": ["Single points in PySCF, in a triple-zeta basis with diffuse functions (quadruple zeta for CCSD(T)), on ωB97X-D3(BJ) structures, with a shared spin–orbit shift and, unless the value is vertical, zero-point energy. A member may never have been made. Each ion has the lowest form that any start reached. Other isomers weren't searched for, and may lie lower. The check that follows covers only the members that are marked as within it. On 36 measured adiabatic electron affinities of transition metals' compounds (mostly oxides and carbonyls, with only two halides), ωB97M-V is off by a mean of 0.20 eV (9.8%), which passes the limit of 12% that was set beforehand, as do its trends."], "members": [{"member": "YH3", "ωB97M-V": 0.72, "PBE0-D3(BJ)": 0.9, "r²SCAN-D4": 0.97, "B2GP-PLYP-D3(BJ)": 0.84, "CCSD(T)": 0.89}, {"member": "YH(NHMe)2", "ωB97M-V": 0.29, "PBE0-D3(BJ)": 0.45, "r²SCAN-D4": 0.48, "B2GP-PLYP-D3(BJ)": 0.4, "CCSD(T)": 0.48}, {"member": "Y(NHMe)3", "ωB97M-V": 0.16, "PBE0-D3(BJ)": 0.32, "r²SCAN-D4": 0.36, "B2GP-PLYP-D3(BJ)": 0.26, "CCSD(T)": 0.35}], "agreement": {"margin": 0.05, "all methods": {"on_each_member's_sign": {"agree": 3, "disagree": 0}, "on_each_pair's_order": {"agree": 3, "disagree": 0}}, "PBE0-D3(BJ) against ωB97M-V": {"on_each_member's_sign": {"agree": 3, "disagree": 0}, "on_each_pair's_order": {"agree": 3, "disagree": 0}, "mean_difference": 0.167, "mean_absolute_difference_as_percent_of_the_mean_size": 42.7, "mean_absolute_difference_in_changes_between_members_as_percent_of_their_mean_size": 3.6}, "r²SCAN-D4 against ωB97M-V": {"on_each_member's_sign": {"agree": 3, "disagree": 0}, "on_each_pair's_order": {"agree": 3, "disagree": 0}, "mean_difference": 0.213, "mean_absolute_difference_as_percent_of_the_mean_size": 54.7, "mean_absolute_difference_in_changes_between_members_as_percent_of_their_mean_size": 10.7}, "B2GP-PLYP-D3(BJ) against ωB97M-V": {"on_each_member's_sign": {"agree": 3, "disagree": 0}, "on_each_pair's_order": {"agree": 3, "disagree": 0}, "mean_difference": 0.11, "mean_absolute_difference_as_percent_of_the_mean_size": 28.2, "mean_absolute_difference_in_changes_between_members_as_percent_of_their_mean_size": 3.6}, "CCSD(T) against ωB97M-V": {"on_each_member's_sign": {"agree": 3, "disagree": 0}, "on_each_pair's_order": {"agree": 3, "disagree": 0}, "mean_difference": 0.183, "mean_absolute_difference_as_percent_of_the_mean_size": 47.0, "mean_absolute_difference_in_changes_between_members_as_percent_of_their_mean_size": 3.6}}}, {"quantity": "the peak of the total cross section for ionisation by electrons, in Å²", "methods_and_checks": ["The binary-encounter-Bethe (BEB) model, on PySCF's Hartree–Fock orbitals with its threshold moved to DFT's ionisation energy, or on G₀W₀'s levels from ωB97X-D3(BJ). Both have core potentials beyond Ne. On 1 measured peak cross section of a transition metal's compound, BEB on Hartree–Fock's levels is off by 0.30 Å² (2.0%), but that is too few to judge."], "members": [{"member": "YH3", "BEB on Hartree–Fock's levels": 6.95, "BEB on G₀W₀'s levels": 7.14}, {"member": "YH(NHMe)2", "BEB on Hartree–Fock's levels": 15.8, "BEB on G₀W₀'s levels": 17.7}, {"member": "Y(NHMe)3", "BEB on Hartree–Fock's levels": 20.6, "BEB on G₀W₀'s levels": 23.4}], "agreement": {"BEB on G₀W₀'s levels against BEB on Hartree–Fock's levels": {"on_each_member's_sign": {"agree": 3, "disagree": 0}, "on_each_pair's_order": {"agree": 3, "disagree": 0}, "mean_difference": 1.63, "mean_absolute_difference_as_percent_of_the_mean_size": 11.3, "mean_absolute_difference_in_changes_between_members_as_percent_of_their_mean_size": 19.1}}}, {"quantity": "the mean static electronic polarisability, in Å³", "methods_and_checks": ["ωB97M-V without its VV10 term, in PySCF, with all electrons in x2c-TZVPPall and diffuse functions. The polarisability is the electronic part alone, from the dipole in small static fields. The check that follows covers only the members that are marked as within it. On 16 measured polarisabilities (of hydrides, halides, three metallocenes and OsO4), ωB97M-V is off by a mean of 0.31 Å³ (3.6%), which passes the limit of 6% that was set beforehand, as do its trends."], "members": [{"member": "YH3", "ωB97M-V": 7.7}, {"member": "YH(NHMe)2", "ωB97M-V": 13.5}, {"member": "Y(NHMe)3", "ωB97M-V": 16.2}]}]}